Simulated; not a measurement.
{"formula": "Co2FeAl", "space_group": "P4/mmm", "property": "surface energy and work function", "of": {"face": "(1 0 0)", "terminations": ["2 Co, with FeAl at 1.42 Å beneath it as cut", "FeAl, with 2 Co at 1.42 Å beneath it as cut"]}, "method": {"name": "r²SCAN on a slab", "program": "dft", "known_error": "In our r²SCAN tests on four faces of Fe and Ni, work functions were 0.25 to 1.0 eV too low, and Fe's mean surface energy matched measurement; other magnets' are untested."}, "notes": ["The slab was started in the crystal's magnetic order, and no other was tried at the face.", "The surface stress is rough: in our test on one face of a metal, it went from 0.8 to 1.9 N/m with the mesh and the thickness.", "The moments are sizes, for each element's outermost atoms, however deep those lie. Each is within a sphere whose radius is about 0.4 of its atom's shortest bond, so a change in that bond at the face changes the value by that alone.", "The slab's two sides differ, so its energy and stress are their means, and any pair of numbers is in the order of the terminations.", "The slab is bare and stoichiometric. A learned potential (PET-OMat) chose its cut and starting positions, from which r²SCAN relaxed it, with its middle held. A reconstruction may have been missed, and no other thickness was tried.", "The remaining notes are on the crystal's structure and ground state.", "r²SCAN puts the magnetic metals Cr, Fe and Co too low in energy beside many of their compounds, so one that has been made can seem unstable, most of all where that element is among its competing phases.", "r²SCAN can give a metal moments that are too large, or that the real one lacks, and can choose the wrong order."], "values": {"mean_surface_energy_J_per_m2": 2.77, "work_function_eV": [4.12, 3.83], "mean_tensile_surface_stress_averaged_over_directions_N_per_m": 2.3, "outer_atoms_move_out_from_slab_middle_A": [{"Co": 0.08}, {"Fe": -0.05, "Al": 0.0}], "moment_within_spheres_of_topmost_atoms_μB": [{"Co": 1.96, "Fe": 3.05}, {"Co": 1.54, "Fe": 3.2}], "their_moment_within_spheres_in_the_crystal_μB": [{"Co": 1.33, "Fe": 3.0}, {"Co": 1.33, "Fe": 3.0}]}, "structure": {"cell": {"a": 2.843, "c": 5.649}, "sites": [["Co", "2g", 0, 0, 0.241], ["Fe", "1c", 0.5, 0.5, 0], ["Al", "1d", 0.5, 0.5, 0.5]], "relaxed_in": "r²SCAN", "starting_structure": "a calculated one from the Open Quantum Materials Database", "slab": {"atoms": 16, "thickness_A": 11.4, "surface_cell": {"a": 2.84, "b": 5.65, "gamma": 90.0}}}, "ground_state": {"method": "r²SCAN", "program": "dft", "energy_above_hull_meV_per_atom": 34, "magnetic_order": "ferromagnetic"}, "notes_on_the_results": {"notes": ["The cut breaks 24.9 Co–Al (2.49 Å), 24.9 Co–Fe (2.43 Å), 12.5 Co–Co (2.84 Å), 6.2 Al–Al (2.84 Å) and 6.2 Fe–Fe (2.84 Å) bonds per nm², for the two new faces together.", "Another cut of this face gives 2.73 J/m².", "The remaining notes are on the crystal's structure and ground state.", "The crystal lies 34 meV per atom above another structure of this formula, one from the Materials Project in space group Fm-3m."]}, "run_times": {"this_property": ["The learned potential PET-OMat, first guess at the structure, which DFT may not use (4 atoms): 7 s on 4 vCPUs (AMD EPYC).", "The learned potential PET-OMat, screening and relaxations of candidate slabs, 3 runs (at most 96 atoms): from 19 s (1 face) to 86 s (14 faces) on 16 vCPUs, summing to 2.1 min.", "r²SCAN relaxation in a fixed cell, 4 runs (spin-polarised, cell with vacuum): from 22 s (12 atoms, 169 k-points, 4 steps) to 94 s (32 atoms, 52 k-points, 5 steps) on 16 vCPUs (AMD EPYC), summing to 3.5 min.", "r²SCAN single point, 5 runs (spin-polarised): from 23 s (8 atoms, 2,185 k-points) to 1.7 min (32 atoms, 95 k-points, cell with vacuum) on 16 vCPUs (AMD EPYC), summing to 4.5 min.", "r²SCAN single point, 3 runs (4 atoms, spin-polarised): from 25 s (4,332 k-points) to 73 s (4,620 k-points) on 4 vCPUs (AMD EPYC), summing to 2.4 min.", "Together these used 2.9 vCPU-hours.", "These runs were for 4 cuts of its faces together."]}}